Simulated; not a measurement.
{"formula": "LaPt5", "space_group": "P6/mmm", "property": "vacancy", "of": {"defect": "Pt vacancy", "site": ["Pt", "2c", "1/3", "2/3", 0], "charge": 0}, "method": {"name": "r²SCAN supercell, relaxed in a fixed cell", "program": "dft", "known_error": "In 25 pure metals the vacancy's energy was 0.3 eV from the measured one on average and up to 1.1 eV off; no alloy or metallic compound was checked, and of magnetic compounds only two oxides, whose O vacancies were 0.3 and 0.9 eV too high."}, "notes": ["It is in a supercell of 54 atoms that repeats every 9.4 Å.", "In the compound the chemical potential of Pt is at most its element's, and wherever it is lower, the vacancy costs less by as much.", "An element's sites are numbered in the order in which the structure lists them.", "The values leave out spin–orbit coupling."], "structure": {"cell": {"a": 5.424, "c": 4.398}, "sites": [["La", "1a", 0, 0, 0], ["Pt", "2c", "1/3", "2/3", 0], ["Pt", "3g", 0.5, 0, 0.5]], "relaxed_in": "r²SCAN", "starting_structure": "a measured one from the Crystallography Open Database"}, "values": {"formation_energy_with_its_atom_put_in_its_element_eV": 1.06, "the_same_with_no_atom_moved_eV": 1.24, "element_as": "fcc Pt (space group Fm-3m)", "change_of_net_moment_muB": 0.0}, "ground_state": {"method": "r²SCAN", "program": "dft", "energy_above_hull_meV_per_atom": 0, "magnetic_order": "none"}, "notes_on_the_results": {"notes": ["Of the sites that DFT relaxed, the cheapest is Pt1. The energy with no atom moved is rough, since it adds the gain by relaxing as found on the relaxation's coarser k-points.", "Relaxing moves the nearest atoms: 9 Pt by 0.04 Å inwards; 3 La by 0.11 Å inwards.", "The final run's finer k-points raised the vacancy's energy by 0.09 eV, which is included. A learned potential (PET-OMat) gave DFT its first guesses, and found no other low minimum by pushing the atoms around this vacancy. Also relaxed: Pt2, 0.86 eV higher (its largest move is Pt's 0.07 Å). That comparison is only on the relaxation's coarser k-points."]}, "run_times": {"this_property": ["The learned potential PET-OMat, relaxations of a supercell with a vacancy (53 atoms, 2 defect positions): 45 s on 16 vCPUs (AMD EPYC).", "r²SCAN relaxation in a fixed cell, 3 runs (18 k-points): from 37 s (53 atoms, 4 steps) to 69 s (54 atoms, 3 steps) on 16 vCPUs (AMD EPYC), summing to 2.6 min.", "r²SCAN single point, 2 runs (53 atoms, 18 k-points, spin-polarised): 47 to 69 s each on 16 vCPUs.", "r²SCAN single point, 7 runs: from 3 s (6 atoms, 162 k-points) to 15 min (53 atoms, 180 k-points) on 4 vCPUs (Intel Xeon), summing to 28 min.", "Together these used 3.3 vCPU-hours.", "Its runs, timed or not, include those on the perfect crystal, but not any shared ones behind its element's energy."]}}